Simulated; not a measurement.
{"formula": "CaMnOS", "space_group": "P6_3mc", "property": "magnetic ordering temperature, exchange couplings and magnons", "method": {"name": "r²SCAN fit to collinear orders' energies, with a classical Monte Carlo", "program": "The DFT code and UppASD 6.0.2", "known_error": "On insulators in our tests, it came within a quarter of the measured ordering temperature for 8 of 17, and was mostly too high."}, "notes": ["These values belong to the calculated collinear order, which may well not be the real one, and another order would have others.", "The couplings are from the energies of collinear orders, with the relaxed crystal held. 13 runs were made, in cells of up to 32 atoms. The k-meshes have 18 to 72 points. The order's distortion, which is averaged out of the structure, is left out of these runs too. It lowers the calculated order, so the model can understate that order's stability and its ordering temperature.", "The model leaves out anisotropy, which can hold a collinear order against a small gain.", "The Curie–Weiss temperature is much rougher than an ordering temperature, and can have the wrong sign where couplings compete.", "A coupling's neighbours are the number of such pairs that an atom of its first site has, on average.", "With the same couplings, quantum spins S would have mean-field and Curie–Weiss temperatures (S + 1)/S times as large as these classical ones.", "For Cr, Mn, Fe and Ni, r²SCAN's couplings are about 1.2 to 2.2 times too strong (judging by Alaei et al., arXiv:2504.15764). Classical spins order too low, which partly hides that in the temperature.", "The remaining notes are on the crystal's structure and ground state.", "r²SCAN can choose the wrong magnetic order, or give one to a crystal that really has none."], "caution": "Some of these results are doubtful; see the notes after them.", "values": {"neel_temperature_K": null, "mean_field_temperature_K": null, "curie_weiss_temperature_K": -837, "model_keeps_the_order": false, "magnon_bandwidth_meV": null, "mean_spins_with_what_they_induce_μB": {"Mn": 5.0}, "chief_couplings": [{"pair": "Mn–Mn", "distance_Å": 3.77, "neighbours": 6, "spins": "67% opposed", "J_meV": -33.6}, {"pair": "Mn–Mn", "distance_Å": 5.79, "neighbours": 2, "spins": "parallel", "J_meV": -0.6}, {"pair": "Mn–Mn", "distance_Å": 6.52, "neighbours": 6, "spins": "33% opposed", "J_meV": -0.35}, {"pair": "Mn–Mn", "distance_Å": 6.9, "neighbours": 12, "spins": "67% opposed", "J_meV": -0.36}, {"pair": "Mn–Mn", "distance_Å": 7.53, "neighbours": 6, "spins": "67% opposed", "J_meV": -1.1}]}, "structure": {"cell": {"a": 3.767, "c": 11.571}, "sites": [["Ca", "2b", "1/3", "2/3", 0], ["Mn", "2a", 0, 0, 0.2322], ["O", "2a", 0, 0, 0.0656], ["S", "2b", "1/3", "2/3", 0.3215]], "relaxed_in": "r²SCAN", "starting_structure": "a calculated one from the Open Quantum Materials Database"}, "ground_state": {"method": "r²SCAN", "program": "dft", "energy_above_hull_meV_per_atom": 0, "magnetic_order": "antiferromagnetic"}, "notes_on_the_results": {"notes": ["They are fitted to E = −Σ J e·e over pairs of unit vectors, so a positive J favours parallel spins. There are 5 couplings, out to 7.5 Å, which take in those of longer bonds. The fit misses the energies by 0.07 meV per spin, where those energies span 140 meV per spin.", "All of one atom's couplings add up to: Mn +69.1 meV. In such a sum each counts as positive where it favours this order. In the model, parallel spins lie 143 meV per spin above this order, with the structure held.", "Cooled in UppASD, the model ends in a spiral or canted state, 17 meV per spin below this order. That gain is 33.0% of the cooled state's energy. In that state the Mn–Mn pairs at 3.77 Å that are parallel in this order have a mean cosine of −0.50, and the Mn–Mn pairs at 3.77 Å that are opposed in this order have a mean cosine of −0.50.", "In a classical Monte Carlo (UppASD) the cooled state orders at 146 K, against 399 K in mean field. Since that state isn't the collinear order that was calculated, neither of its temperatures is given as a value. In one direction its order has next to no stiffness, since its layers or chains are hardly coupled or since couplings cancel, and a lone layer or chain of such spins never quite orders. So the Monte Carlo's figure is only an estimate: the temperature at which the order spreads across the finite sample that was simulated, or across one of its layers. Whether and where the real crystal orders would depend on its anisotropy and on quantum fluctuations, which are left out.", "The remaining notes are on the crystal's structure and ground state.", "A non-collinear magnetic order, of which none was calculated, is likely to be lower.", "In its magnetic order, a distortion shifts atoms by up to 0.03 Å, which is averaged out in the structure that is given.", "Without a U, the gap in r²SCAN of a compound with moments on an open d shell can be several times too narrow."]}, "run_times": {"this_property": ["r²SCAN single point, 13 runs (spin-polarised): from 10 s (8 atoms, 72 k-points) to 56 s (32 atoms, 20 k-points) on 4 vCPUs (Intel Xeon), summing to 7.5 min.", "UppASD, classical Heisenberg Monte Carlo temperature scan with the model's ground state (8 spins and 128 couplings per cell, supercells of some thousands of spins): 45 s on 16 vCPUs (Intel Xeon).", "Together these used 42 vCPU-minutes."]}}